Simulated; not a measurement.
{"formula": "Cs3Sr2CeSe6", "space_group": "C2/m", "property": "relaxed structure and formation energy", "method": {"name": "r²SCAN+rVV10", "program": "dft", "known_error": "On compounds with a large volume per atom in our tests, it missed measured formation enthalpies by 0.06 eV per atom and volumes by 1.7% on average. Its competing phases and elements may have used any of our builds. Put on one zero, their energies agreed within 0.13 meV per atom in nine of ten, but about one magnetic run in fifty ended in another state."}, "notes": ["A learned potential took the relaxation's first steps, and DFT finished it. No distortion of lower symmetry was looked for, except any that an order of spins or orbitals brings, so the crystal may be unstable against one.", "The hull is built from a list of measured and predicted phases of these elements, in the same method. Most of those were relaxed by a learned potential and then loosely by DFT, which in a few left the potential's cell as it was.", "The states at the Fermi level are averaged over about 0.1 eV.", "A label such as Cs1 counts that element's sites, in the structure's order.", "The formation energy is relative to bcc Cs, fcc Sr (ferromagnetic in r²SCAN+rVV10, unlike the real metal; the moments lower that metal by about 8 meV per Sr atom), fcc Ce and trigonal Se.", "Our list of phases has no other structure of this formula, so none was compared.", "r²SCAN leaves the 4f electron of trivalent Ce at the Fermi level, which can make an insulator a metal. A partly filled 4f shell has several states in r²SCAN, and a calculation can end in one that is up to 0.1 eV per atom above the lowest."], "caution": "Some of these results are doubtful; see the notes after them.", "values": {"formation_energy_eV_per_atom": -1.773, "energy_above_hull_meV_per_atom": 96, "cohesive_energy_eV_per_atom": 4.0, "band_gap_eV": 0.0, "states_at_fermi_level_per_eV_per_atom": 0.87, "unenhanced_sommerfeld_coefficient_mJ_per_K2_per_mol_of_atoms": 2.04, "density_g_per_cm3": 4.62, "volume_Å3_per_atom": 35.6, "magnetic_order": "ferromagnetic", "kind_of_order_is_decided_in_this_method": false, "net_moment_μB_per_formula_unit": 0.95, "dimensions_of_bonding": 3, "is_polar": false, "nearest_neighbours_Å": {"Ce–Se": 2.87, "Sr–Se": 3.1, "Cs–Se": 3.57}, "neighbours": {"Cs1": "6 Se (4 at 3.57 and 2 at 3.73 Å) [CsSe₆ octahedron, angles 71 to 109°]", "Cs2": "6 Se (2 at 3.57, 2 at 3.60 and 2 at 3.69 Å) [CsSe₆ octahedron, angles 71 to 106°]", "Sr": "6 Se (2 at 3.10, 2 at 3.11 and 2 at 3.12 Å) [SrSe₆ octahedron, angles 79 to 97°]", "Ce": "6 Se (4 at 2.87 and 2 at 2.88 Å) [CeSe₆ octahedron]", "Se1": "1 Ce at 2.88 Å, 2 Sr at 3.12 Å and 3 Cs (2 at 3.60 and 1 at 3.73 Å)", "Se2": "1 Ce at 2.87 Å, 2 Sr at 3.10 and 3.11 Å and 3 Cs (2 at 3.57 and 1 at 3.69 Å)"}, "lowest_mixture_of_other_formulas": [{"formula": "Cs3SrCe2Se6", "space_group": "C2/m", "share_of_atoms": 0.5, "formation_energy_eV_per_atom": -1.955, "structure_is_from": "Alexandria"}, {"formula": "Cs2Se2", "space_group": "Pbam", "share_of_atoms": 0.25, "formation_energy_eV_per_atom": -1.179, "structure_is_by_analogy": true}, {"formula": "SrSe", "space_group": "Fm-3m", "share_of_atoms": 0.25, "formation_energy_eV_per_atom": -2.388, "structure_is_from": "the Materials Project"}], "energy_above_that_mixture_meV_per_atom": 96}, "structure": {"cell": {"a": 7.742, "b": 13.387, "c": 8.635, "beta": 107.3}, "sites": [["Cs", "2a", 0, 0, 0], ["Cs", "4g", 0, 0.3257, 0], ["Sr", "4h", 0, 0.1655, 0.5], ["Ce", "2d", 0, 0.5, 0.5], ["Se", "4i", 0.2562, 0, 0.6957], ["Se", "8j", 0.2188, 0.3446, 0.6913]], "relaxed_in": "r²SCAN+rVV10", "before_relaxation": {"source": "a calculated one from the Alexandria database", "space_group": "C2/m", "cell": {"a": 7.865, "b": 13.614, "c": 8.708, "beta": 107.5}, "sites": [["Cs", "2a", 0, 0, 0], ["Cs", "4g", 0, 0.3277, 0], ["Sr", "4h", 0, 0.166, 0.5], ["Ce", "2d", 0, 0.5, 0.5], ["Se", "4i", 0.2557, 0, 0.6924], ["Se", "8j", 0.218, 0.3451, 0.6899]]}}, "notes_on_the_results": {"notes": ["Through its 6 Se, Sr shares edges with 3 Sr and 3 Ce. Through its 6 Se, Ce shares edges with 6 Sr. That count leaves out Cs.", "The magnetic order is undecided, since the lowest states are too close to rank with confidence. DFT often gives a metal weak moments that the real one lacks, so this one's may not be real.", "Its Fermi level lies about 0.1 eV below a gap of about 1.2 eV, with 1 hole between them for every 12 atoms."]}, "run_times": {"relaxation_and_ground_state": ["The learned potential PET-MAD, first guess at the structure, which DFT may not use (12 atoms): 19 s on 4 vCPUs (AMD EPYC).", "r²SCAN+rVV10 single point (12 atoms, 3×3×3 k-mesh, spin-polarised): 38 s on 4 vCPUs (Intel Xeon).", "r²SCAN+rVV10 single point, 10 runs (light settings): from 10 s (12 atoms, 84 k-points) to 39 s (12 atoms, 84 k-points, spin-polarised) on 16 vCPUs, summing to 4.2 min.", "r²SCAN+rVV10 relaxation, 3 runs (12 atoms): from 28 s (245 k-points, 2 steps) to 2.3 min (245 k-points, spin-polarised, 2 steps) on 16 vCPUs (Intel Xeon), summing to 3.6 min.", "r²SCAN+rVV10 single point with band energies, 2 runs (12 atoms, 245 k-points, spin-polarised): 40 s (bands at 31 k-points) and 62 s (bands at 152 k-points) on 16 vCPUs (Intel Xeon).", "Together these used 2.6 vCPU-hours."]}}